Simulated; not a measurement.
{"formula": "La5Ir2AuIn2", "space_group": "P4/mbm", "property": "Mössbauer parameters", "of": {"nucleus": "193Ir"}, "method": {"name": "r²SCAN", "program": "dft", "known_error": "These runs use's own PAW data, which differ from the ground state's."}, "notes": ["Spin–orbit coupling is left out, which can move the gradients at and beside Ir, Au and In. In our tests it moved some heavy elements' by next to nothing, and Bi's in Bi₂Se₃ by over half."], "structure": {"cell": {"a": 12.187, "c": 3.831}, "sites": [["La", "2c", 0, 0.5, 0.5], ["La", "8j", 0.0686, 0.2051, 0.5], ["Ir", "4g", 0.3594, 0.8594, 0], ["Au", "2a", 0, 0, 0], ["In", "4g", 0.183, 0.683, 0]], "relaxed_in": "r²SCAN", "starting_structure": "a calculated one from the Alexandria database"}, "values": {"sites": {"Ir": {"isomer_shift_mm_per_s": 2.87, "quadrupole_splitting_mm_per_s": -4.93, "Vzz_1e21_V_per_m2": -31.6, "asymmetry": 0.26, "Vzz_axis": "at right angles to c (towards a neighbouring In)"}}}, "ground_state": {"method": "r²SCAN", "program": "dft", "energy_above_hull_meV_per_atom": 59, "magnetic_order": "none"}, "notes_on_the_results": {"notes": ["The parameters are for atoms at rest. Velocities are for the γ ray of 73 keV. The splitting has the sign of eQVzz, for the ground level's tabulated quadrupole moment Q of +751 mb (Stone, IAEA, INDC(NDS)-0833, 2021).", "By Löwdin's projections in the DFT code, Ir's d orbitals hold 8.08 electrons, and dxy + dx²−y² − (dxz + dyz)/2 − dz² is −0.01, with z along the axis of Vzz. These counts move charge from anions to cations, so they compare only between sites with like neighbours, and to about 0.03 electron. A positive imbalance makes Vzz more positive, but uneven p orbitals, which aren't counted, often outweigh it.", "The isomer shift is against Ir metal, from the density at the nucleus by a straight line that is fitted to the measured shifts of 7 sites. So few sites make the known error itself unsure, and five of them are complex ions, which we calculated in salts of our own choice."]}, "run_times": {"this_property": ["r²SCAN single point with electric field gradients (20 atoms, 324 k-points): 4.0 min on 4 vCPUs (Intel Xeon).", "r²SCAN single point with electric field gradients on a coarser k-mesh as a check (20 atoms, 144 k-points): 83 s on 4 vCPUs (Intel Xeon).", "r²SCAN single point (20 atoms, 144 k-points): 30 s on 16 vCPUs (Intel Xeon).", "Together these used 29 vCPU-minutes."]}}